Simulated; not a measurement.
{"formula": "K3AuSn4", "space_group": "Pmmn", "property": "electronic permittivity and Born charges", "method": {"name": "HSE06 perturbation theory, with the ions held, on the structure from r²SCAN", "program": "dft", "known_error": "In our tests of HSE06 on 19 crystals without moments, the electronic permittivity was typically 2% from the measured one, and at worst 35% too low."}, "notes": ["The structure's stability wasn't tested in HSE06.", "The values leave out spin–orbit coupling.", "The remaining notes are on the crystal's structure and ground state.", "In an intermetallic compound, boride, carbide or silicide of a transition metal, the gap in r²SCAN can be too wide as well as too narrow."], "caution": "Some of these results are doubtful; see the notes after them.", "structure": {"origin_choice": 2, "cell": {"a": 6.995, "b": 12.625, "c": 6.582}, "sites": [["K", "2a", 0.25, 0.25, 0.0616], ["K", "4e", 0.25, 0.005, 0.6698], ["Au", "2b", 0.25, 0.75, 0.8142], ["Sn", "4e", 0.25, 0.6268, 0.1665], ["Sn", "4f", 0.5257, 0.25, 0.5391]], "relaxed_in": "r²SCAN", "starting_structure": "a calculated one from the Materials Project"}, "values": {"electronic_permittivity": null, "refractive_index": null, "principal_refractive_indices": null, "birefringence": null, "reflectance_below_the_gap": null, "electronic_polarisability_Å3_per_formula_unit": null, "electronic_permittivity_tensor": null, "born_charges_e": null}, "ground_state": {"method": "r²SCAN", "program": "dft", "energy_above_hull_meV_per_atom": 0, "magnetic_order": "none"}, "notes_on_the_results": {"notes": ["Those differ slightly, which adds to the error of any difference between the runs, and can by itself fail a check.", "The numbers that follow are only as calculated, and are too unsure to count as results. The response to a field didn't converge with the k-points of our usual mesh, and no finer one was run.", "Electronic permittivity ε∞, with the ions held: 9.41 along a, 6.10 along b and 13.45 along c, with a mean of 9.65. Well below the gap and above the vibrations, the mean gives a refractive index of 3.107, and the birefringence is 1.197.", "Born charges in e, as means over directions: K1 +1.45 (principal values +0.94, +1.54 and +1.89), K2 +1.10 (principal values +0.82, +0.98 and +1.52), Au −0.09 (principal values −0.87, −0.69 and +1.28), Sn1 −0.78 (principal values −1.15, −0.80 and −0.38), Sn2 −1.01 (principal values −1.39, −1.07 and −0.57).", "Where the gap without exact exchange is narrow or closed, as it is here, HSE06's electronic permittivity can be far off."]}, "run_times": {"this_property": ["HSE06 single point (16 atoms, 18 k-points): 68 s on 16 vCPUs (Intel Xeon).", "HSE06 DFPT permittivity and Born charges with their ground state (16 atoms, 18 k-points): 47 min on 32 vCPUs (Intel Xeon).", "r²SCAN DFPT permittivity and Born charges with their ground state, 2 runs (16 atoms): 3.8 min (18 k-points) and 12 min (64 k-points, 240-point k-mesh for the field's response in a reduced basis) on 16 vCPUs.", "r²SCAN DFPT permittivity and Born charges with their ground state (16 atoms, 280 k-points, further k-points of its own for the field's response): 9.1 min on 16 vCPUs (AMD EPYC).", "Together these used 32 vCPU-hours."]}}